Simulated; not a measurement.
{"formula": "Ag5Au4", "space_group": "I4/mmm", "property": "relaxed structure and formation energy", "method": {"name": "r²SCAN", "program": "dft", "known_error": "On alloys and other crystals with few anions or none in our tests, it missed measured formation enthalpies by 0.05 eV per atom and volumes by 1.5% on average. Its competing phases and elements may have used any of our builds. Put on one zero, their energies agreed within 0.13 meV per atom in nine of ten, but about one magnetic run in fifty ended in another state."}, "notes": ["A learned potential took the relaxation's first steps, and DFT finished it. No distortion of lower symmetry was looked for, except any that an order of spins or orbitals brings, so the crystal may be unstable against one.", "The values with spin–orbit coupling rest on a further run, with no atom moved. All the others leave it out.", "The hull is built from a list of measured and predicted phases of these elements, in the same method. Most of those were relaxed by a learned potential and then loosely by DFT, which in a few left the potential's cell as it was.", "In our tests the cohesive energies of 22 transition metals missed by 0.4 eV per atom on average, and a compound carries its elements' errors in proportion.", "The states at the Fermi level are averaged over about 0.1 eV.", "A label such as Ag1 counts that element's sites, in the structure's order.", "The formation energy is relative to fcc Ag and fcc Au.", "Our list of phases has no other structure of this formula, so none was compared."], "structure": {"cell": {"a": 8.731, "c": 4.102}, "sites": [["Ag", "2a", 0, 0, 0], ["Ag", "8h", 0.3335, 0.3335, 0], ["Au", "8i", 0.3315, 0, 0]], "relaxed_in": "r²SCAN", "before_relaxation": {"source": "a calculated one from the Alexandria database", "space_group": "I4/mmm", "cell": {"a": 9.048, "c": 3.942}, "sites": [["Ag", "2a", 0, 0, 0], ["Ag", "8h", 0.3335, 0.3335, 0], ["Au", "8i", 0.3317, 0, 0]]}}, "values": {"formation_energy_eV_per_atom": -0.066, "energy_above_hull_meV_per_atom": 9, "cohesive_energy_eV_per_atom": 3.18, "band_gap_eV": 0.0, "states_at_fermi_level_per_eV_per_atom": 0.26, "unenhanced_sommerfeld_coefficient_mJ_per_K2_per_mol_of_atoms": 0.62, "density_g_per_cm3": 14.1, "volume_Å3_per_atom": 17.37, "magnetic_order": "none", "formation_energy_with_spin_orbit_eV_per_atom": -0.063, "band_gap_with_spin_orbit_eV": 0.0, "states_at_fermi_level_with_spin_orbit_per_eV_per_atom": 0.27, "dimensions_of_bonding": 3, "is_polar": false, "nearest_neighbours_Å": {"Ag–Au": 2.89}, "neighbours": {"Ag1": "4 Au at 2.89 Å and 8 Ag at 2.90 Å [cuboctahedron]", "Ag2": "6 Au (4 at 2.90 and 2 at 2.91 Å) and 6 Ag (2 at 2.90 and 4 at 2.91 Å) [cuboctahedron]", "Au": "7 Ag (1 at 2.89, 4 at 2.90 and 2 at 2.91 Å) and 5 Au (4 at 2.92 and 1 at 2.94 Å) [cuboctahedron]"}, "lowest_mixture_of_other_formulas": [{"formula": "Ag4Au3", "space_group": "Immm", "share_of_atoms": 0.778, "formation_energy_eV_per_atom": -0.074, "structure_is_from": "Alexandria"}, {"formula": "AgAu", "space_group": "P4/mmm", "share_of_atoms": 0.222, "formation_energy_eV_per_atom": -0.079, "structure_is_by_analogy": true}], "energy_above_that_mixture_meV_per_atom": 9}, "notes_on_the_results": {"notes": ["The relaxed crystal is itself among the listed phases, one from Alexandria.", "No lower state came from starting with parallel spins."]}, "run_times": {"relaxation_and_ground_state": ["The learned potential PET-MAD, first guess at the structure, which DFT may not use (9 atoms): 9 s on 4 vCPUs (AMD EPYC).", "r²SCAN single point, 5 runs (9 atoms): from 8 s (192 k-points, light settings) to 18 s (648 k-points) on 4 vCPUs (AMD EPYC), summing to 59 s.", "r²SCAN relaxation, 2 runs (9 atoms): 9 s (320 k-points, 5 steps) and 13 s (648 k-points, 4 steps) on 16 vCPUs (AMD EPYC).", "r²SCAN single point with band energies (9 atoms, 320 k-points, bands at 145 k-points): 8 s on 16 vCPUs (AMD EPYC).", "r²SCAN single point with density of states (9 atoms, 192 k-points, 1,536-point k-mesh for the density of states): 21 s on 4 vCPUs (AMD EPYC).", "r²SCAN+SOC single point with density of states (9 atoms, 192 k-points, 1,536-point k-mesh for the density of states): 30 s on 16 vCPUs (AMD EPYC).", "Together these used 22 vCPU-minutes."]}}